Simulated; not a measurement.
{"formula": "BiMgPtO6", "space_group": "P4_2nm", "property": "magnetic moments under pressure", "method": {"name": "r²SCAN, from cells of slightly less and more volume with the shape and atoms relaxed, at 0 K", "program": "dft", "known_error": "In our tests of r²SCAN on three strongly magnetic metals, the net moment's fall with pressure was within 12% of the measured one in two of them, but three times too small in YFe₂, and in 29 crystals whose d ln m/d ln V was 1 or more, another meta-GGA found no magnetic order in half, and typically differed by a factor of two in the rest."}, "notes": ["The values leave out spin–orbit coupling.", "The remaining notes are on the crystal's structure and ground state.", "Without a U, r²SCAN can turn an insulating oxide or halide with moments into a metal.", "r²SCAN can give a metal moments that are too large, or that the real one lacks, and can choose the wrong order."], "structure": {"cell": {"a": 4.693, "c": 9.614}, "sites": [["Bi", "2a", 0, 0, 0], ["Mg", "2a", 0, 0, 0.3344], ["Pt", "2a", 0, 0, 0.6675], ["O", "4c", 0.1843, 0.1843, 0.5048], ["O", "4c", 0.1931, 0.1931, 0.8225], ["O", "4c", 0.2071, 0.2071, 0.1719]], "relaxed_in": "r²SCAN", "starting_structure": "a calculated one from the Alexandria database"}, "values": {"log_moment_slope_with_log_volume": 0.47, "hydrostatic_bulk_modulus_GPa": 166}, "ground_state": {"method": "r²SCAN", "program": "dft", "energy_above_hull_meV_per_atom": 77, "magnetic_order": "antiferromagnetic"}, "notes_on_the_results": {"notes": ["With 2% less and more volume (steps of 0.02 in ln V), and the shape and atoms relaxed, in the same magnetic order, the pressure changes by +3.48 and −3.16 GPa, which is a bulk modulus of 166 GPa. Each 1% of volume changes a by 0.39% and c by 0.22%.", "The integral of the spin density's size, which is 0.10 μB per atom, changes by −0.95% when squeezed and by +0.95% when stretched, so d ln m/d ln V is 0.47."]}, "run_times": {"this_property": ["r²SCAN relaxation in a fixed cell, 5 runs (36 atoms, 243 k-points, spin-polarised): from 44 s (1 step) to 1.8 min (5 steps) on 16 vCPUs (AMD EPYC), summing to 5.3 min."]}}